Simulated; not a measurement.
{"title": "The residual resistivity of NiSi (MnP type) with B on sites of Si, 6.2 for each 100 of all its sites, which is 12% of its Si sites", "composition, at.%": {"Ni": 50.0, "Si": 43.8, "B": 6.2}, "the perfect crystal": "NiSi (MnP type), Pnma (62)", "series": ["The residual resistivity of NiSi (MnP type) with B on sites of Si", "The residual resistivity of NiSi (MnP type) with defects, about 6 for each 100 of all the crystal's sites", "The residual resistivity of silicides with B on sites of Si, about 6 for each 100 of all the crystal's sites"], "method": "The Kubo–Greenwood formula, summed by our own script on the levels and velocities of plane-wave PAW DFT in VASP 6.6.1, in r²SCAN, PBEsol and LDA, all on structures that PBEsol relaxed at 520 eV on 2×2×2 k-points. Each method has one self-consistent run on each cell, on 8 other inequivalent k-points, at 400 eV, with a Gaussian smearing of 0.1 eV and the PBE PAW datasets B, Si and Ni. These cells have no spin, since PBEsol, begun with parallel moments, had kept none over 0.15 μB by the end of its relaxation, though its iterations can lose weak ones. A periodic cell conducts perfectly by itself, so each one's conductivity, as a mean over directions, was summed with an added scattering rate η of 0.1 to 0.5 eV (a Lorentzian's half width), and fitted to 1/(ρ + aη) + cη. The result is the cells' mean ρ, and the extrapolation is our own. The atoms are at rest, so it leaves out phonons, as well as grain boundaries, surfaces, spin–orbit coupling and localisation beyond the cell.", "structures found by": "Three supercells of different shapes each had 96 Ni and 96 Si sites. In each, 12 random Si atoms were replaced by B. Each cell was shaken and relaxed on the learned potential PET-MAD, and PBEsol then relaxed its atoms and its cell. The disorder is frozen in, and wasn't annealed. We didn't calculate whether the crystal would hold so much, or would hold it in this form, so a real film may instead have other defects, clusters or a second phase.", "our tests": "We compared about 680 of our results with about 3 defects for each 100 sites, in PBEsol, with the dilute limit by another method and program, which they needn't match exactly. In hosts with ample carriers, about 530 defects with no spin gave a median of 0.99 times that limit, with four fifths between 0.78 and 1.22 times, and all between 0.3 and 2.5. Another 70 weak scatterers, whose limit is under 5 µΩ·cm, gave 0.8 to 2.3 times, and 34 that were run with spin 0.2 to 1.9. In semimetals and other hosts with few carriers, 46 gave 0.1 to 3.3 times. That leaves out the cases that we call unresolved and ten whose guests lay in another place, and no larger amount was compared. The functionals share these errors, so their spread is no bound on them.", "lab check": "This method narrowly passed its lab check on crystals. r²SCAN (or PBEsol, for three with moments) was off by a factor of 1.32 on average, where our limit for passing is 1.35, against the measured residual resistivities of 21 crystals with 2 to 26% of vacancies or solutes. It gave 0.6 to 1.3 times the measured value, but 3.5 times for one nitride whose perfect crystal is unstable. It put in the right order all ten pairs that differ only in amount, and whose measured values differ by over 20%. None had interstitials or exchanged atoms, and none was of NiAl, TiN, Ru, Mo, Rh or Ir.", "doubts": ["Some of these results are doubtful; see the notes after them."], "results": {"r²SCAN": {"the residual resistivity, in µΩ·cm": 20.0, "the same from each cell alone, µΩ·cm": [18.2, 19.8, 21.9], "the same from η of 0.2 to 0.6 eV, µΩ·cm": 25.3, "the same for the perfect crystal, which should give zero, µΩ·cm": 0.9, "states at the Fermi level, per eV and atom": 0.25, "the perfect crystal's states there": 0.26}, "PBEsol": {"the residual resistivity, in µΩ·cm": 19.3, "the same from each cell alone, µΩ·cm": [17.0, 19.0, 21.9], "the same from η of 0.2 to 0.6 eV, µΩ·cm": 24.5, "the same for the perfect crystal, which should give zero, µΩ·cm": 0.9, "states at the Fermi level, per eV and atom": 0.27, "the perfect crystal's states there": 0.27}, "LDA": {"the residual resistivity, in µΩ·cm": 18.9, "the same from each cell alone, µΩ·cm": [16.6, 18.5, 21.7], "the same from η of 0.2 to 0.6 eV, µΩ·cm": 24.1, "the same for the perfect crystal, which should give zero, µΩ·cm": 0.9, "states at the Fermi level, per eV and atom": 0.26, "the perfect crystal's states there": 0.27}}, "the methods' range, as % of their mean": 6, "the resistivity over the number of defects for each 100 of all the sites, µΩ·cm": {"r²SCAN": 3.2, "PBEsol": 3.1, "LDA": 3.0}, "each element's rough share of the states at the Fermi level within the atoms' spheres, in r²SCAN, %": {"Ni": 81, "Si": 16, "B": 3}, "the relaxed cells, in PBEsol": {"density, g/cm³": 6.18, "the perfect crystal's density, g/cm³": 6.09, "swelling over the perfect crystal with as many sites, % by volume (unsure by 0.5 points or more)": -3.9, "the largest principal strain of any cell against the perfect crystal, at equal volumes, % (unsure by up to 2 points)": 4.2, "rms move of the atoms from their sites, Å": 0.14, "shortest and typical distance from an atom of the first element to the nearest of the second, Å": {"B–B": [2.39, 3.16], "B–Si": [2.36, 2.45], "B–Ni": [2.02, 2.08], "Si–Si": [2.5, 2.59], "Si–Ni": [2.18, 2.26], "Ni–Ni": [2.4, 2.56]}}, "the first cell": {"vectors, Å": [[0.007, 6.28, -11.269], [-10.311, -6.271, -5.624], [-10.31, 6.264, 5.631]], "atoms, Å": [["B", -13.8, 8.68, -8.12], ["B", -14.56, 3.91, -10.94], ["B", -11.23, 5.54, -0.33], ["B", -11.26, 11.79, -6.03], ["B", -11.96, 7.03, -3.16], ["B", -6.08, 8.7, -5.96], ["B", -6.78, 3.96, -3.17], ["B", -17.09, 0.75, -3.12], ["B", -17.11, 3.93, -8.8], ["B", -11.2, -4.01, -6.0], ["B", -1.66, 0.76, -3.11], ["B", -8.65, 2.32, -13.77], ["Si", -14.48, 0.77, -5.22], ["Si", -13.79, 2.39, -2.33], ["Si", -11.27, 2.42, -0.49], ["Si", -11.96, 0.76, -3.23], ["Si", -14.56, 0.7, 0.48], ["Si", -11.19, 8.65, -6.07], ["Si", -12.03, 7.06, -8.93], ["Si", -13.87, 5.51, -8.01], ["Si", -11.29, 5.61, -6.09], ["Si", -11.97, 3.95, -8.81], ["Si", -14.56, 3.93, -5.18], ["Si", -13.84, 5.53, -2.46], ["Si", -11.93, 4.03, -3.28], ["Si", -14.45, 4.0, 0.44], ["Si", -3.42, -0.72, -2.37], ["Si", -12.01, 3.94, 2.36], ["Si", -14.57, 7.07, -5.26], ["Si", -3.39, 2.24, -8.0], ["Si", -11.25, 8.55, -0.48], ["Si", -9.47, -2.47, -5.22], ["Si", -8.67, -0.85, -2.35], ["Si", -6.1, 5.41, -11.76], ["Si", -6.81, -2.45, -3.2], ["Si", -9.37, 0.81, -10.82], ["Si", -8.67, 2.38, -7.98], ["Si", -6.11, 2.37, -6.03], ["Si", -6.84, 0.78, -8.85], ["Si", -9.36, 0.81, -5.15], ["Si", -8.67, 2.47, -2.35], ["Si", -6.11, 2.36, -0.45], ["Si", -6.85, 0.81, -3.29], ["Si", -9.4, 0.79, 0.41], ["Si", -8.74, 8.72, -8.06], ["Si", -6.8, 7.11, -8.91], ["Si", -9.39, 3.92, -10.85], ["Si", -8.61, 5.58, -8.0], ["Si", -6.03, 5.52, -6.11], ["Si", -6.77, 3.94, -8.84], ["Si", -9.44, 4.02, -5.18], ["Si", -8.6, 5.5, -2.5], ["Si", -6.07, 5.51, -0.43], ["Si", -9.43, 4.09, 0.46], ["Si", -8.65, 5.53, 3.25], ["Si", -16.33, 5.38, -11.7], ["Si", -6.79, 3.96, 2.39], ["Si", -9.22, 7.1, -5.24], ["Si", -8.63, 8.62, -2.49], ["Si", -16.38, 2.31, -6.04], ["Si", -6.71, 7.1, -3.38], ["Si", -9.44, 6.95, 0.28], ["Si", -18.96, 2.16, -2.4], ["Si", -16.37, 2.35, -0.36], ["Si", -9.44, 10.2, -5.2], ["Si", -18.91, 5.48, -7.99], ["Si", -16.48, 5.57, -6.14], ["Si", -4.26, 0.78, -5.19], ["Si", -3.49, 2.27, -2.43], ["Si", -4.17, 0.78, 0.37], ["Si", -13.77, 2.34, -13.72], ["Si", -11.3, 2.36, -11.63], ["Si", -11.92, 0.78, -14.48], ["Si", -4.12, 3.9, -10.82], ["Si", -3.53, 5.53, -8.03], ["Si", -11.21, -0.74, -11.71], ["Si", -1.6, 3.89, -8.93], ["Si", -4.13, 3.86, -5.21], ["Si", -13.79, -0.87, -8.01], ["Si", -11.24, -0.85, -6.11], ["Si", -11.93, -2.45, -8.92], ["Si", -14.52, -2.36, -5.22], ["Si", -13.9, -0.83, -2.36], ["Si", -11.25, 5.42, -11.74], ["Si", -11.91, -2.39, -3.21], ["Si", -14.63, 0.88, -10.75], ["Si", -13.89, 2.41, -8.03], ["Si", -11.23, 2.39, -6.05], ["Si", -11.97, 0.83, -8.91], ["Si", -9.44, -5.55, -5.26], ["Si", -6.05, 2.39, -11.63], ["Si", -17.08, 7.03, -8.92], ["Si", -9.35, -2.5, -10.77], ["Si", -8.72, -0.86, -7.97], ["Si", -6.13, -0.82, -6.04], ["Si", -17.14, 3.82, -3.27], ["Ni", -15.5, 0.79, -1.77], ["Ni", -12.92, 2.37, -4.55], ["Ni", -10.36, 2.39, -3.84], ["Ni", -12.87, 0.74, -1.05], ["Ni", -15.38, 7.18, -7.44], ["Ni", -12.94, 2.36, 1.05], ["Ni", -10.39, 2.39, 1.72], ["Ni", -12.9, 7.27, -6.81], ["Ni", -15.54, 3.93, -7.41], ["Ni", -13.0, 5.36, -10.23], ["Ni", -10.34, 5.51, -9.52], ["Ni", -12.87, 3.95, -6.65], ["Ni", -15.43, 3.91, -1.76], ["Ni", -12.91, 5.69, -4.55], ["Ni", -10.41, 5.7, -3.91], ["Ni", -12.77, 4.14, -1.04], ["Ni", -5.0, 3.83, -13.05], ["Ni", -12.81, 5.68, 1.1], ["Ni", -10.44, 5.65, 1.79], ["Ni", -12.84, 10.08, -6.77], ["Ni", -5.14, 0.79, -7.37], ["Ni", -12.86, 8.43, -4.51], ["Ni", -10.4, 8.45, -3.86], ["Ni", -12.77, 6.88, -1.07], ["Ni", -10.19, 3.76, -13.04], ["Ni", -7.81, -0.86, -4.55], ["Ni", -5.2, -0.8, -3.83], ["Ni", -7.74, 3.72, -12.38], ["Ni", -10.28, 0.79, -7.38], ["Ni", -7.78, 2.39, -10.17], ["Ni", -5.16, 2.34, -9.47], ["Ni", -7.72, 0.77, -6.66], ["Ni", -10.26, 0.79, -1.76], ["Ni", -7.75, 2.58, -4.48], ["Ni", -5.27, 2.46, -3.84], ["Ni", -7.71, 0.79, -1.08], ["Ni", -10.28, 7.08, -7.45], ["Ni", -7.82, 2.41, 1.03], ["Ni", -5.19, 2.34, 1.72], ["Ni", -7.57, 7.26, -6.69], ["Ni", -10.26, 4.01, -7.36], ["Ni", -7.75, 5.48, -10.22], ["Ni", -5.17, 5.51, -9.54], ["Ni", -7.69, 3.96, -6.68], ["Ni", -10.31, 4.15, -1.69], ["Ni", -7.66, 5.34, -4.55], ["Ni", -5.21, 5.36, -3.89], ["Ni", -7.71, 4.02, -1.05], ["Ni", -10.36, 10.4, -7.33], ["Ni", -7.71, 5.67, 1.13], ["Ni", -15.55, -0.69, -3.85], ["Ni", -7.65, 10.13, -6.7], ["Ni", -10.38, 6.89, -1.78], ["Ni", -7.63, 8.83, -4.59], ["Ni", -15.54, 2.66, -9.62], ["Ni", -7.68, 7.06, -1.13], ["Ni", -10.41, 6.99, 3.94], ["Ni", -18.04, 2.08, -4.5], ["Ni", -15.53, 2.24, -3.84], ["Ni", -17.94, 0.72, -1.0], ["Ni", -10.25, 10.17, -1.75], ["Ni", -18.02, 5.31, -10.13], ["Ni", -15.52, 5.24, -9.56], ["Ni", -18.0, 3.84, -6.7], ["Ni", -5.15, 0.77, -1.78], ["Ni", -2.55, 2.13, -4.53], ["Ni", -0.1, 2.12, -3.86], ["Ni", -2.4, 0.84, -1.04], ["Ni", -5.15, 7.27, -7.31], ["Ni", -12.8, -3.93, -4.62], ["Ni", -10.27, -4.01, -3.83], ["Ni", -12.89, 0.8, -12.28], ["Ni", -5.04, 3.87, -7.39], ["Ni", -2.48, 5.5, -10.3], ["Ni", -10.33, -0.75, -15.12], ["Ni", -2.49, 3.93, -6.72], ["Ni", -5.2, 3.92, -1.81], ["Ni", -12.92, -0.77, -10.21], ["Ni", -10.35, -0.82, -9.51], ["Ni", -12.78, -2.52, -6.69], ["Ni", -15.45, 3.7, -12.91], ["Ni", -12.91, -0.84, -4.57], ["Ni", -10.34, -0.82, -3.88], ["Ni", -12.96, 3.91, -12.28], ["Ni", -15.39, 0.76, -7.42], ["Ni", -13.04, 2.5, -10.2], ["Ni", -10.36, 2.4, -9.46], ["Ni", -12.83, 0.79, -6.72], ["Ni", -10.18, 0.91, -13.01], ["Ni", -7.81, -3.95, -4.54], ["Ni", -15.38, 2.38, 1.79], ["Ni", -7.73, 0.99, -12.4], ["Ni", -10.31, -2.59, -7.34], ["Ni", -7.8, -0.8, -10.2], ["Ni", -15.56, 5.5, -3.9], ["Ni", -7.73, -2.44, -6.69]]}, "notes_on_the_results": {"doubts": ["In r²SCAN, PBEsol and LDA a higher range of η moves the value by over 20%.", "A cell changed its shape by 4%, which a film's surroundings might not allow."]}, "run_times": ["relaxations with the learned potential PET-MAD, and not DFT, 4 runs (192 atoms): 35 to 87 s each on 4 vCPUs (AMD EPYC).", "PBEsol test for moments, in VASP, 4 runs (192 atoms): 857 to 1,709 s each on 32 vCPUs (AMD EPYC, Intel Xeon).", "PBEsol relaxation, in VASP, 4 runs (192 atoms): 2,541 to 3,182 s each on 32 vCPUs (AMD EPYC, Intel Xeon).", "r²SCAN single point with optical matrix elements, in VASP, 6 runs (192 atoms): 1,373 to 2,408 s each on 32 vCPUs (AMD EPYC, Intel Xeon).", "PBEsol single point with optical matrix elements, in VASP, 6 runs (192 atoms): 1,027 to 1,729 s each on 32 vCPUs (AMD EPYC, Intel Xeon).", "LDA single point with optical matrix elements, in VASP, 6 runs (192 atoms): 932 to 1,858 s each on 32 vCPUs (AMD EPYC, Intel Xeon)."]}